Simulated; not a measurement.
{"formula": "CaNiRhGa2", "space_group": "I-4m2", "property": "optical response and colour of a metal", "method": {"name": "r²SCAN", "program": "dft", "known_error": "In our tests on 21 metals, its reflectance near 633 nm missed the measured one by 4 percentage points in the median, but by 19 to 28 in copper, TiN and AuAl₂, and in an earlier test by 38 in VN."}, "notes": ["The spectrum is that of independent particles, without local fields or spin–orbit coupling. The free electrons' damping isn't calculated, but taken as 0.1 eV. The transitions between bands are smeared by 0.1 eV, and their lifetimes, which would smooth peaks and dips, are left out.", "A reflectance is a flat surface's at normal incidence, and the colour is that of its mirror reflection in daylight. They and ε are means over polarisations. The film is free-standing and has that mean ε, and the sunlight is AM1.5G. The sphere is far smaller than the wavelength, and a value for a range is a mean over photon energy.", "The lowest plasmon is taken as the first energy at which ε₁ rises through zero with an ε₂ under 2, or under 5 if that zero is sharp. The strongest peak of energy loss can lie far higher. Over 8 eV ε₁ often grazes zero, so the plasmon can be many eV wide, and another zero could have counted. Its energy hasn't been tested against measurement."], "structure": {"cell": {"a": 4.072, "c": 10.433}, "sites": [["Ca", "2a", 0, 0, 0], ["Ni", "2c", 0, 0.5, 0.25], ["Rh", "2d", 0, 0.5, 0.75], ["Ga", "4e", 0, 0, 0.3735]], "relaxed_in": "r²SCAN", "starting_structure": "a calculated one from the Alexandria database"}, "values": {"unscreened_plasma_energy_of_free_electrons_eV": 4.62, "least_unscreened_plasma_energy_over_polarisations_eV": 4.23, "polarisation_of_plasmon_and_onset": "along c", "lowest_plasmon_eV": 13.62, "interband_onset_eV": null, "reflectance_percent": {"450 nm": 51, "550 nm": 58, "633 nm": 59, "650 nm": 59}, "permittivity_at_633_nm": {"ε1": -6.4, "ε2": 19}, "interband_ε2": {"0.5 eV": 52, "0.75 eV": 33, "1 eV": 28, "1.25 eV": 28, "1.5 eV": 22, "2 eV": 18, "3 eV": 9.5, "5 eV": 3.7}, "plasmonic_quality_−ε1/ε2_at_633_nm": 0.33, "colour_CIELAB": {"L*": 80, "a*": 1, "b*": 6, "C*": 6}, "sunlight_absorbed_by_an_opaque_piece_percent": 39, "daylight_through_a_10_nm_film_percent": 29, "width_of_hyperbolic_range_eV": 0.0, "absorption_of_a_small_sphere_in_water_um2_per_um3": {"400 to 700 nm": 21, "700 to 1350 nm": 6.0}, "mean_interband_ε2_from_800_to_2500_nm": 31}, "ground_state": {"method": "r²SCAN", "program": "dft", "energy_above_hull_meV_per_atom": 30, "magnetic_order": "none"}, "notes_on_the_results": {"notes": ["The free electrons' plasma energy is 4.62 eV (4.2 across c and 5.3 along c). The plasmon is given for light polarised along c, where the crystal conducts best. That polarisation's ε₁ first rises through zero at 2.42 eV, but with an ε₂ of 8.4 that is too damped to count as a plasmon. The lowest zero that is sharp, or has little loss, is the plasmon at 13.62 eV.", "Up to 8 eV, the mean ε₂ of the transitions between bands has a local peak of 53 at 0.5 eV. For light polarised along c, the ε₂ of the transitions between bands is already over 1 at 0.3 eV, the lowest energy that is looked at, so no onset is given. A clear window, in which it stays under 1 just above the plasmon, is looked for only where the plasmon lies under 5 eV.", "At 633 nm, by axis, ε is −8.2 + 22i across c and −2.8 + 13i along c. Depending on the polarisation, it reflects 63% across c and 51% along c, a contrast of 12 points.", "Between 0.5 and 5 eV, a small sphere of it in water absorbs with its most prominent peak at 4.81 eV, where its cross-section for each volume is 90 μm² per μm³ and ε is −0.77 + 3.4i for the polarisation that absorbs most. The sphere's plasmon needs ε₁ near −3.5 and a small ε₂.", "From 4.99 eV to 7.60 eV, ε₁ is negative for one polarisation and positive for another, and that is the widest of several such stretches. But to count as hyperbolic it has to be larger in size than ε₂ in both, and no such range is 0.05 eV wide. Within that stretch it comes nearest at 6.28 eV, where ε is 1.3 + 4.1i across c and −1.2 + 4.8i along c."]}, "run_times": {"this_property": ["r²SCAN single point with independent-particle optics (5 atoms, 864 k-points, 79 bands, k·p interpolation between the k-points): 54 s on 4 vCPUs (AMD EPYC)."]}}